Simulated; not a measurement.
{"material": "amorphous SiO₂/largely crystalline HfO₂ with an oxide layer of 75% Rb and 25% Y", "family": "dipole layers between amorphous silica and largely crystalline hafnia", "design": {"dopant": "Rb", "codopant": "Y", "share": 25}, "added_cations_1e14_per_cm2": {"Rb": 5.44, "Y": 1.81}, "method": "Learned potentials made this structure. NEP89 quenched the two films, and PET-MAD relaxed them, and then, with every mass set to 25 u, melted the middle of the stack at 5000 K, held it at 3200 K for 4.5 ps, cooled it to 1400 K in 9 ps and then to 100 K, and relaxed it. r²SCAN at 500 eV (PAW, Γ point, dipole correction) then relaxed it for up to 12 steps, towards 0.12 eV/Å. Atoms tagged 0 stayed where the potentials put them, and those tagged 2 moved as one body. The undoped stacks' and crystalline oxides' values were calculated beforehand in the DFT code, with the same PAW files. A threshold shift is the vacuum step of a blank, which is the same stack with a layer of HfO₂, less this stack's.", "check_against_measurements": "This method missed its check: for six elements, differences between mean shifts were 0.32 V off, where 0.25 was allowed and predicting no change gives 0.44. That supports a large change's direction, and not its size. The other quantities are unchecked. No measured shift was compared for Rb. Measured with Y alone, in other stacks: −0.14 V for 0.1 nm of its oxide, and −0.22 V for 0.7 nm (Zheng et al., IEEE Transactions on Electron Devices, 2022).", "limits": "There is no silicon channel, gate metal or fixed charge, and the layer was put at the interface by hand. The potentials have no explicit long-range electrostatics. PET-MAD's energies favour large dipoles more than r²SCAN's do, so it probably exaggerates differences between layers. The slab's free faces can set its gap. The melt's height is fixed by an assumed volume for each oxide, which the added thickness mostly repeats.", "note": "This is one small glass. Its step scatters from glass to glass by 0.6 to 1.2 V, depending on the layer, so only the mean of many is a prediction. A state's shares are as the DFT code divides it among the atoms, and another division would give other shares.", "zero_of_the_shifts": "The blank only adds HfO₂ to HfO₂, which should shift nothing, yet its vacuum step lies 0.26 ± 0.05 V from that of the stack with no layer, for an unknown cause. So the zero of these shifts is unsure by about that much, and those from the blank were mostly more negative than the measured ones.", "threshold_shift_of_all_cells_V": {"mean": -1.668, "standard_error": 0.107, "cells": 122, "mean_from_the_stack_with_no_layer": -1.406}, "r2SCAN": {"vacuum_step_hafnia_less_silica_eV": -1.712, "slab_gap_eV": 3.193, "highest_filled_state_shares": {"Si": 0.05, "O": 0.94, "Hf": 0.0, "Y": 0.0, "Rb": 0.01}, "lowest_empty_state_shares": {"Si": 0.0, "O": 0.46, "Hf": 0.54, "Y": 0.0, "Rb": 0.0}, "threshold_shift_V": -0.14, "largest_force_left_eV_per_angstrom": 0.05, "dopants": {"Rb": {"effective_coordination_number": 5.97, "oxygen_bond_angstrom": 2.997, "share_of_its_oxygens_on_Si": 0.65, "share_of_its_oxygens_on_Hf": 0.5}, "Y": {"effective_coordination_number": 4.49, "oxygen_bond_angstrom": 2.188, "share_of_its_oxygens_on_Si": 0.56, "share_of_its_oxygens_on_Hf": 0.44}}, "Si_O_Si_bridges": 43, "oxygens_on_one_Si": 10, "O_O_bonds": 0}, "structure_from_the_learned_potentials": {"cell_angstrom": [10.5, 10.5, 29.0], "elements": "Si Si Si O O O O O Si O O O O O O O O O Si O Si O O O Si O O O O O Si O Si O O Si Si O Si Si Si O O O Si O O O Si O O Si O Si Si O O O O O O O O Si O O O Si Si O Si Si Hf O O Hf Hf O Hf O O O O O O Hf O Hf O Hf Hf O O Hf Hf O O O O Hf O O Hf O O O O Hf Hf Hf O Hf O O O O O Hf O O O O O Hf O Hf Hf O Hf O O O Hf O Hf O O O O O Hf O O O O O Y Rb Y O Rb Rb O O Rb Rb Rb O", "tags": "10100011001001011011010010101011010110001111011001101101000110010101100012212221222112122222121212221112112111221111212111212122111122222121112111111111111111", "positions_angstrom": [[5.641, 9.527, 10.485], [5.356, 6.507, 5.74], [5.611, 1.486, 8.995], [4.18, 5.397, 5.579], [1.628, 4.806, 5.507], [1.114, 8.47, 7.674], [4.766, 2.04, 10.255], [4.277, 8.48, 16.197], [8.049, 5.33, 5.952], [6.78, 2.412, 8.405], [10.326, 2.11, 12.825], [6.089, 2.103, 5.888], [2.906, 4.525, 7.803], [2.065, 0.545, 14.814], [0.042, 10.028, 5.875], [8.565, 2.959, 11.059], [3.389, 6.008, 15.29], [6.75, 5.894, 5.147], [3.115, 5.536, 9.12], [6.531, 9.19, 11.814], [1.043, 8.726, 6.082], [5.446, 8.129, 9.689], [2.514, 9.02, 5.523], [9.442, 9.755, 8.208], [0.682, 1.689, 9.395], [4.476, 9.098, 7.426], [4.155, 10.114, 10.906], [7.927, 3.803, 6.46], [1.149, 9.704, 12.712], [8.487, 1.21, 6.657], [9.599, 4.011, 10.387], [2.194, 1.29, 9.872], [0.017, 8.71, 8.832], [10.123, 5.019, 11.528], [3.513, 2.834, 5.866], [1.4, 9.637, 14.335], [9.331, 1.633, 11.684], [0.571, 7.324, 5.421], [4.574, 1.642, 6.239], [4.758, 7.742, 8.26], [3.505, 1.156, 10.857], [10.108, 0.961, 10.402], [6.323, 0.109, 9.497], [7.632, 9.597, 14.231], [0.358, 5.767, 5.86], [0.374, 3.261, 9.697], [0.688, 9.07, 10.252], [5.62, 6.753, 7.323], [9.351, 6.058, 8.386], [1.707, 5.739, 10.018], [8.79, 4.879, 9.32], [4.083, 9.208, 5.845], [4.281, 5.211, 10.114], [1.126, 5.657, 11.53], [9.804, 0.37, 7.079], [9.653, 7.386, 9.217], [4.896, 7.964, 5.121], [0.142, 5.61, 7.481], [4.504, 1.344, 7.844], [8.132, 0.688, 12.196], [1.994, 4.814, 12.576], [0.369, 1.413, 7.784], [4.37, 0.25, 5.422], [3.056, 7.481, 15.762], [9.456, 5.36, 5.125], [0.874, 7.187, 12.099], [3.315, 7.041, 8.426], [0.299, 8.681, 11.784], [7.9, 9.642, 12.654], [8.207, 6.273, 7.272], [3.06, 4.377, 6.18], [7.349, 2.369, 6.869], [3.968, 4.165, 16.189], [9.958, 5.2, 23.823], [6.462, 8.007, 23.878], [8.318, 0.325, 19.532], [1.212, 9.158, 23.447], [9.96, 10.45, 23.824], [8.209, 3.907, 23.452], [7.922, 0.752, 17.715], [1.21, 7.688, 22.057], [1.208, 5.164, 21.865], [2.959, 5.2, 23.819], [1.13, 2.203, 18.522], [4.677, 0.064, 18.62], [2.96, 1.324, 22.349], [1.936, 10.497, 17.6], [8.212, 9.157, 23.452], [6.457, 2.757, 23.879], [6.459, 1.321, 22.354], [1.21, 3.908, 23.447], [8.208, 2.436, 22.065], [6.072, 3.688, 19.51], [2.961, 6.574, 22.349], [7.849, 4.627, 19.861], [4.718, 10.413, 21.866], [7.268, 9.004, 19.626], [2.961, 8.01, 23.874], [4.715, 5.164, 21.867], [4.71, 3.908, 23.449], [3.362, 3.8, 19.804], [2.926, 6.4, 20.26], [1.146, 0.227, 19.558], [8.211, 7.687, 22.063], [8.164, 5.734, 18.29], [8.631, 8.095, 16.989], [8.209, 5.161, 21.869], [3.43, 9.146, 17.913], [8.586, 7.669, 18.852], [1.144, 3.756, 19.752], [4.713, 7.688, 22.061], [9.958, 1.322, 22.352], [4.072, 2.463, 17.408], [9.66, 3.846, 19.912], [4.649, 7.981, 19.087], [6.516, 6.272, 20.276], [8.209, 10.412, 21.869], [4.531, 2.2, 19.286], [6.459, 5.198, 23.826], [9.983, 1.21, 20.292], [2.383, 8.309, 14.52], [10.124, 1.49, 16.044], [1.208, 10.413, 21.865], [1.438, 1.675, 16.537], [9.963, 8.009, 23.875], [5.417, 9.484, 20.1], [4.714, 9.158, 23.45], [1.208, 2.437, 22.058], [1.4, 7.023, 19.184], [9.2, 8.77, 12.13], [5.413, 3.766, 15.063], [2.126, 7.543, 17.173], [6.461, 6.571, 22.353], [4.711, 2.438, 22.059], [9.959, 6.573, 22.35], [6.46, 10.448, 23.828], [2.961, 10.45, 23.817], [9.864, 9.469, 19.055], [2.958, 2.76, 23.873], [4.675, 5.351, 17.669], [4.674, 5.478, 19.598], [2.139, 8.917, 19.548], [9.96, 2.759, 23.876], [10.08, 6.879, 20.062], [3.276, 1.708, 12.326], [1.222, 5.182, 18.45], [1.756, 2.779, 13.357], [7.843, 3.179, 16.488], [8.9, 10.077, 16.056], [2.912, 1.19, 20.259], [6.443, 6.746, 15.966], [0.038, 6.436, 15.288], [2.18, 3.267, 15.487], [0.075, 9.206, 15.087], [3.884, 7.148, 12.18], [4.966, 0.706, 14.716], [5.836, 3.968, 11.862], [6.38, 1.012, 20.241]]}, "structure_after_r2SCAN": {"cell_angstrom": [10.5, 10.5, 29.0], "elements": "Si Si Si O O O O O Si O O O O O O O O O Si O Si O O O Si O O O O O Si O Si O O Si Si O Si Si Si O O O Si O O O Si O O Si O Si Si O O O O O O O O Si O O O Si Si O Si Si Hf O O Hf Hf O Hf O O O O O O Hf O Hf O Hf Hf O O Hf Hf O O O O Hf O O Hf O O O O Hf Hf Hf O Hf O O O O O Hf O O O O O Hf O Hf Hf O Hf O O O Hf O Hf O O O O O Hf O O O O O Y Rb Y O Rb Rb O O Rb Rb Rb O", "tags": "10100011001001011011010010101011010110001111011001101101000110010101100012212221222112122222121212221112112111221111212111212122111122222121112111111111111111", "positions_angstrom": [[5.662, 9.524, 10.47], [5.356, 6.507, 5.74], [5.623, 1.472, 8.981], [4.18, 5.397, 5.579], [1.628, 4.806, 5.507], [1.114, 8.47, 7.674], [4.791, 2.033, 10.241], [4.486, 8.489, 16.013], [8.049, 5.33, 5.952], [6.78, 2.412, 8.405], [10.372, 2.103, 12.775], [6.089, 2.103, 5.888], [2.906, 4.525, 7.803], [2.228, 0.538, 14.71], [0.042, 10.028, 5.875], [8.591, 2.96, 11.04], [3.605, 6.023, 15.129], [6.75, 5.894, 5.147], [3.118, 5.533, 9.11], [6.572, 9.19, 11.788], [1.043, 8.726, 6.082], [5.451, 8.123, 9.687], [2.514, 9.02, 5.523], [9.442, 9.755, 8.208], [0.702, 1.689, 9.383], [4.476, 9.098, 7.426], [4.183, 10.116, 10.901], [7.927, 3.803, 6.46], [1.235, 9.725, 12.638], [8.487, 1.21, 6.657], [9.622, 4.015, 10.375], [2.214, 1.28, 9.851], [0.017, 8.71, 8.832], [10.131, 5.032, 11.514], [3.513, 2.834, 5.866], [1.549, 9.636, 14.246], [9.359, 1.634, 11.649], [0.571, 7.324, 5.421], [4.574, 1.642, 6.239], [4.758, 7.742, 8.26], [3.526, 1.153, 10.831], [10.12, 0.951, 10.369], [6.34, 0.096, 9.471], [7.72, 9.58, 14.189], [0.358, 5.767, 5.86], [0.4, 3.26, 9.699], [0.736, 9.071, 10.219], [5.62, 6.753, 7.323], [9.351, 6.058, 8.386], [1.718, 5.738, 10.012], [8.8, 4.872, 9.312], [4.083, 9.208, 5.845], [4.291, 5.197, 10.092], [1.135, 5.669, 11.52], [9.804, 0.37, 7.079], [9.654, 7.385, 9.22], [4.896, 7.964, 5.121], [0.142, 5.61, 7.481], [4.504, 1.344, 7.844], [8.152, 0.701, 12.168], [1.99, 4.834, 12.579], [0.369, 1.413, 7.784], [4.37, 0.25, 5.422], [3.254, 7.49, 15.609], [9.456, 5.36, 5.125], [0.891, 7.198, 12.088], [3.315, 7.041, 8.426], [0.354, 8.698, 11.75], [7.951, 9.648, 12.608], [8.207, 6.273, 7.272], [3.06, 4.377, 6.18], [7.349, 2.369, 6.869], [4.185, 4.172, 16.035], [10.245, 5.178, 23.669], [6.748, 7.985, 23.724], [8.598, 0.293, 19.402], [1.498, 9.136, 23.293], [10.247, 10.428, 23.67], [8.496, 3.886, 23.298], [8.147, 0.771, 17.614], [1.497, 7.667, 21.903], [1.495, 5.142, 21.711], [3.246, 5.179, 23.664], [1.406, 2.201, 18.417], [4.943, 0.052, 18.464], [3.247, 1.303, 22.194], [2.21, 10.497, 17.468], [8.499, 9.136, 23.298], [6.744, 2.736, 23.725], [6.746, 1.3, 22.2], [1.496, 3.887, 23.293], [8.494, 2.415, 21.911], [6.369, 3.669, 19.328], [3.248, 6.553, 22.195], [8.145, 4.605, 19.7], [5.005, 10.392, 21.712], [7.524, 8.985, 19.488], [3.248, 7.989, 23.72], [5.002, 5.143, 21.713], [4.997, 3.886, 23.295], [3.668, 3.785, 19.648], [3.204, 6.381, 20.103], [1.432, 0.214, 19.424], [8.497, 7.666, 21.909], [8.48, 5.692, 18.124], [8.787, 8.104, 16.869], [8.496, 5.139, 21.714], [3.692, 9.141, 17.756], [8.822, 7.64, 18.716], [1.439, 3.76, 19.634], [4.999, 7.667, 21.906], [10.244, 1.3, 22.197], [4.359, 2.473, 17.249], [9.961, 3.842, 19.805], [4.92, 7.972, 18.92], [6.82, 6.261, 20.104], [8.496, 10.39, 21.715], [4.829, 2.188, 19.119], [6.746, 5.177, 23.672], [10.26, 1.18, 20.145], [2.542, 8.313, 14.39], [10.337, 1.504, 15.952], [1.495, 10.392, 21.711], [1.65, 1.672, 16.438], [10.25, 7.988, 23.721], [5.68, 9.471, 19.94], [5.0, 9.136, 23.295], [1.494, 2.415, 21.904], [1.666, 7.016, 19.048], [9.254, 8.799, 12.076], [5.588, 3.785, 14.861], [2.361, 7.537, 17.033], [6.748, 6.55, 22.198], [4.997, 2.417, 21.905], [10.246, 6.551, 22.196], [6.747, 10.426, 23.674], [3.248, 10.429, 23.663], [10.12, 9.437, 18.887], [3.245, 2.739, 23.719], [4.938, 5.356, 17.504], [4.956, 5.471, 19.429], [2.418, 8.901, 19.395], [10.247, 2.738, 23.722], [10.351, 6.866, 19.925], [3.308, 1.73, 12.288], [1.511, 5.172, 18.314], [1.801, 2.784, 13.32], [8.027, 3.2, 16.344], [9.067, 10.089, 15.959], [3.204, 1.17, 20.109], [6.662, 6.797, 15.728], [0.217, 6.393, 15.186], [2.37, 3.282, 15.406], [0.24, 9.193, 15.017], [3.963, 7.07, 12.15], [5.117, 0.721, 14.488], [5.909, 3.974, 11.793], [6.657, 0.989, 20.095]]}, "run_times": ["melt and quench of 2 cells with the learned potential PET-MAD, 64 runs (158 atoms): 3,027 to 5,849 s each on 4 vCPUs (AMD EPYC).", "r²SCAN relaxation, 123 runs (158 atoms): 144 to 1,060 s each on 16 vCPUs (AMD EPYC, Intel Xeon).", "HSE06 single point, 4 runs (158 atoms): 428 to 952 s each on 16 vCPUs (AMD EPYC, Intel Xeon)."]}